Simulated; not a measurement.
{"formula": "Ba2P6O17", "space_group": "P2_1", "property": "spin–orbit splittings at the band edges", "method": {"name": "r²SCAN with spin–orbit coupling", "program": "dft", "known_error": "In our tests on 11 semiconductors with no atom heavier than tellurium, r²SCAN's split-off energies were typically 5% under the measured ones (in Carrier and Wei, arXiv:cond-mat/0403409), while its gaps are usually too narrow, and its spin splittings have had only one test against measurement (Sakano et al., arXiv:1205.3005)."}, "notes": ["The bands, and so the gap, were made self-consistent with spin–orbit coupling, with no atom moved.", "The remaining notes are on the crystal's structure and ground state.", "The gap in r²SCAN is typically 20 to 30% too narrow, by our tests."], "caution": "The crystal's structure or ground state is in some doubt; see the notes after the results.", "structure": {"cell": {"a": 7.388, "b": 13.424, "c": 7.46, "beta": 105.64}, "sites": [["Ba", "2a", 0.1148, 0, 0.2639], ["Ba", "2a", 0.163, 0.2163, 0.7048], ["P", "2a", 0.009, 0.7818, 0.8253], ["P", "2a", 0.0643, 0.4972, 0.2775], ["P", "2a", 0.3864, 0.6918, 0.8448], ["P", "2a", 0.3905, 0.4778, 0.8564], ["P", "2a", 0.3994, 0.7827, 0.4983], ["P", "2a", 0.4789, 0.4688, 0.2765], ["O", "2a", 0.0383, 0.3805, 0.3032], ["O", "2a", 0.0188, 0.2998, 0.9891], ["O", "2a", 0.0595, 0.5474, 0.4532], ["O", "2a", 0.0618, 0.0365, 0.8984], ["O", "2a", 0.0813, 0.1991, 0.2996], ["O", "2a", 0.2039, 0.821, 0.4327], ["O", "2a", 0.2272, 0.4104, 0.7952], ["O", "2a", 0.2374, 0.7727, 0.8556], ["O", "2a", 0.2759, 0.5082, 0.2533], ["O", "2a", 0.2939, 0.5879, 0.8676], ["O", "2a", 0.3691, 0.0316, 0.6132], ["O", "2a", 0.3971, 0.6903, 0.6374], ["O", "2a", 0.4319, 0.2077, 0.0205], ["O", "2a", 0.4638, 0.9859, 0.2433], ["O", "2a", 0.4726, 0.3598, 0.3478], ["O", "2a", 0.4964, 0.4574, 0.0725], ["O", "2a", 0.4905, 0.2532, 0.6297]], "relaxed_in": "r²SCAN", "starting_structure": "a calculated one from the Materials Project"}, "values": {"r²SCAN_gap_without_the_coupling_eV": 6.26, "r²SCAN_gap_with_the_coupling_eV": 6.26, "valence_top_at": "Γ", "conduction_bottom_at": "Γ", "valence_spin_splitting_meV": 0, "valence_spin_splitting_coefficient_α_eV_Å": "under 0.05", "conduction_spin_splitting_meV": 0, "conduction_spin_splitting_coefficient_α_eV_Å": "under 0.05"}, "ground_state": {"method": "r²SCAN", "program": "dft", "energy_above_hull_meV_per_atom": 0, "magnetic_order": "none"}, "notes_on_the_results": {"notes": ["Without the coupling, neither edge is a threefold level that lies clear of the other bands, so no split-off energy is given.", "Spins at the valence edge: the band's two branches lie within 1 meV of each other. Near Γ they have no splitting that is linear in k, or one with a coefficient under 0.05 eV Å. The fit gives about 0.007, which is too small to be resolved here.", "Spins at the conduction edge: the band's two branches lie within 1 meV of each other. Near Γ they have no splitting that is linear in k, or one with a coefficient under 0.05 eV Å.", "The remaining notes are on the crystal's structure and ground state.", "Learned potentials relaxed some other structures of this formula and put them higher, and DFT didn't calculate them, so one may still be lower."]}, "run_times": {"this_property": ["r²SCAN+SOC single point with band energies (50 atoms, 12 k-points, with a search for the band edges over many further k-points): 9.7 min on 16 vCPUs (AMD EPYC)."]}}